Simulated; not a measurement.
{"formula": "ZnSn2Se4", "space_group": "C2", "property": "dielectric response", "method": {"name": "r²SCAN perturbation theory for the field, and r²SCAN+rVV10 finite displacements for the vibrations, at 0 K", "program": "dft", "known_error": "In our tests against measurements, in r²SCAN, electronic permittivities of main-group and closed-shell compounds were typically 4% too high (65 crystals), and static ones under 20 were 4% off (85, mostly measured at room temperature)."}, "notes": ["The indices and the reflectance, at normal incidence, hold well below the gap and above the vibrations, and the polarisability is by Clausius and Mossotti's relation. A single permittivity is a mean over directions, and the single index and the reflectance follow from the mean electronic permittivity. The principal indices are listed lowest first, and the birefringence is their spread.", "Tensors have x along a and y in the plane of a and b, and a Born tensor is that of the atom at its site's listed position, with a row for each direction of the field. An element's sites are numbered in the structure's order.", "The listed frequencies are harmonic, at Γ and transverse, with each degenerate set given once. Stability away from Γ wasn't calculated.", "The static permittivity is for a cell that keeps its shape, so it leaves out any part from a piezoelectric strain.", "The values leave out spin–orbit coupling."], "caution": "Some of these results are doubtful; see the notes after them.", "values": {"static_permittivity": 19.4, "electronic_permittivity": 12.1, "ionic_permittivity": 7.3, "refractive_index": 3.48, "principal_refractive_indices": [2.836, 2.848, 4.483], "birefringence": 1.647, "reflectance_below_the_gap": 0.306, "electronic_polarisability_Å3_per_formula_unit": 37.5, "static_permittivity_tensor": [[13.5, 0, 0.9], [0, 11.9, 0], [0.9, 0, 32.8]], "electronic_permittivity_tensor": [[8.12, 0, 0.42], [0, 8.04, 0], [0.42, 0, 20.1]], "born_charges_e": [{"site": "Zn", "mean": 2.02, "tensor": [[1.87, 0, -0.02], [0, 2.1, 0], [-0.28, 0, 2.09]]}, {"site": "Sn1", "mean": 3.57, "tensor": [[2.96, 0, 0.28], [0, 2.4, 0], [-0.3, 0, 5.37]]}, {"site": "Sn2", "mean": 3.33, "tensor": [[3.51, 0, -0.24], [0, 2.54, 0], [0.71, 0, 3.95]]}, {"site": "Se1", "mean": -2.5, "tensor": [[-1.49, 0.5, -0.11], [0.44, -1.47, -0.35], [-0.37, -1.28, -4.55]]}, {"site": "Se2", "mean": -1.96, "tensor": [[-2.68, 0.78, 0.1], [0.67, -2.04, -0.68], [0.31, -0.41, -1.15]]}], "infrared_active_frequencies_cm-1": [40, 61, 69, 77, 81, 86, 101, 114, 128, 140, 162, 170, 187, 194, 210, 218, 225, 229], "permittivity_that_each_adds": [0.55, 0.01, 0.34, 0.08, 0.32, 0.39, 0.14, 2.14, 0.02, 0.89, 0.05, 0.55, 0.23, 0.04, 0.57, 0.21, 0.14, 0.63], "other_optical_frequencies_cm-1": [], "highest_polar_longitudinal_frequency_cm-1": 244}, "structure": {"cell": {"a": 8.092, "b": 9.977, "c": 6.256, "beta": 127.75}, "sites": [["Zn", "2a", 0, 0, 0], ["Sn", "2b", 0, 0.2877, 0.5], ["Sn", "2b", 0, 0.749, 0.5], ["Se", "4c", 0.2312, 0.8726, 0.9487], ["Se", "4c", 0.2304, 0.0944, 0.4684]], "relaxed_in": "r²SCAN+rVV10", "starting_structure": "a calculated one from the Alexandria database"}, "ground_state": {"method": "r²SCAN+rVV10", "program": "dft", "energy_above_hull_meV_per_atom": 112, "magnetic_order": "none"}, "notes_on_the_results": {"notes": ["The least direct gap is only 0.94 eV in r²SCAN+rVV10, whose gaps are usually too narrow, so the electronic permittivity and the figures that grow with it may be too large. In our tests r²SCAN's ε∞ was 7% above measurement in GaAs, but 29% in Cu₂O, whose band edge has d states.", "Of the 7.30 that the ions add to the mean permittivity, 2.14 comes from the vibration at 114 cm⁻¹ (kinetic energy 60% Sn and 39% Se), 0.89 from that at 140 cm⁻¹ (55% Se and 43% Sn) and 0.63 from that at 229 cm⁻¹ (57% Se and 39% Sn). The lowest vibration that adds 0.1 or more is at 40 cm⁻¹ (63% Se and 31% Sn), and adds 0.55. The polar vibrations' mean frequency, weighted by what each adds and taken over inverse squares, is 94 cm⁻¹.", "The lowest optical vibration's kinetic energy is 63% Se and 31% Sn, and the highest one's 57% Se and 39% Sn.", "With so narrow a gap the electronic permittivity can be far off.", "The remaining notes are on the crystal's structure and ground state.", "In r²SCAN+rVV10, a gap as narrow as this crystal's is often half the real one, or less."]}, "run_times": {"this_property": ["r²SCAN+rVV10 finite-difference Γ-point phonons with their ground state (7 atoms, 5×5×5 k-mesh): 55 s on 16 vCPUs (AMD EPYC).", "r²SCAN DFPT permittivity and Born charges with their ground state (7 atoms, 5×5×5 k-mesh, 432-point k-mesh for the density and further k-points of its own for the field's response): 5.1 min on 16 vCPUs (Intel Xeon).", "Together these used 97 vCPU-minutes."]}}